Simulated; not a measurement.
{"formula": "LiCdScCl6", "space_group": "P-31c", "property": "refractive index and optical absorption", "method": {"name": "r²SCAN by independent particles, moved to HSE06's gap, without excitons, local fields, phonons or spin–orbit coupling", "program": "dft", "known_error": "In our tests on 54 crystals with direct gaps over 1.2 eV, it missed the refractive index measured below the gap by 3% on average, while Abbe numbers were about a quarter too high, and absorption near the edge was often only half the measured."}, "notes": ["The onsets rest on HSE06's gap, which is too narrow in such halides, and leave out excitons, which lower a real edge and so take back part of that error. In our tests on five, that gap lay from 1.5 eV under the measured edge of absorption to 0.3 above it.", "The remaining notes are on the crystal's structure and ground state.", "The gap of a halide in r²SCAN is typically 25 to 35% too narrow, by our tests."], "structure": {"cell": {"a": 6.456, "c": 11.679}, "sites": [["Li", "2b", 0, 0, 0], ["Cd", "2c", "1/3", "2/3", 0.25], ["Sc", "2d", "2/3", "1/3", 0.25], ["Cl", "12i", 0.0164, 0.35, 0.627]], "relaxed_in": "r²SCAN", "starting_structure": "a calculated one from the Alexandria database"}, "values": {"refractive_index_at_long_wavelengths": 1.81, "electronic_permittivity": 3.29, "refractive_index_at_589_nm": 1.85, "refractive_index_at_589_nm_by_polarisation": {"across c": 1.86, "along c": 1.83}, "birefringence_at_long_wavelengths": 0.023, "birefringence_at_589_nm": 0.025, "abbe_number": 33, "onset_of_direct_absorption_at_1_per_μm_eV": 5.24, "onset_above_band_gap_eV": 0.03, "onset_of_direct_absorption_at_10_per_μm_eV": 5.34, "direct_absorption_at_589_nm_per_μm": 0, "efficiency_of_an_ideal_solar_cell_0.5_μm_thick_by_direct_absorption_percent": 0.0}, "ground_state": {"method": "r²SCAN", "program": "dft", "energy_above_hull_meV_per_atom": 23, "magnetic_order": "none"}, "notes_on_the_results": {"notes": ["Every transition is moved up by 1.09 eV, which makes the least direct gap 5.21 eV, as in HSE06. That is also its band gap.", "The transition across r²SCAN's least direct gap, at Γ, is forbidden or nearly so: its Kane energy 2|p|²/m is under 0.01 eV. The first transition at that point whose mean Kane energy is 1 eV or more lies 0.29 eV higher.", "Up to 12 eV, the mean ε₂, smoothed by 0.1 eV, has peaks of 2.7 at 5.6 eV, 3.4 at 7.8 eV and 3.7 at 9.8 eV."]}, "run_times": {"this_property": ["HSE06 single point with band energies (18 atoms, 18 k-points, bands at 4 k-points): 31 s on 16 vCPUs (Intel Xeon).", "r²SCAN single point with independent-particle optics (18 atoms, 48 k-points, 164 bands, k·p interpolation between the k-points): 65 s on 4 vCPUs (Intel Xeon).", "r²SCAN single point with independent-particle optics (18 atoms, 48 k-points, 1 k-point for the optics, 50 empty bands): 21 s on 4 vCPUs (Intel Xeon).", "Together these used 14 vCPU-minutes."]}}